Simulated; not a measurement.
{"formula": "Hf2NbMn", "space_group": "P4/mmm", "property": "relaxed structure and formation energy", "method": {"name": "r²SCAN", "program": "dft", "known_error": "On magnetic metals in our tests, it missed measured formation enthalpies by 0.08 eV per atom and volumes by 2% on average. Its competing phases and elements may have used any of our builds. Put on one zero, their energies agreed within 0.13 meV per atom in nine of ten, but about one magnetic run in fifty ended in another state."}, "notes": ["A learned potential took the relaxation's first steps, and DFT finished it. No distortion of lower symmetry was looked for, except any that an order of spins or orbitals brings, so the crystal may be unstable against one.", "The values with spin–orbit coupling rest on a further run, with no atom moved and the spins started along c. All the others leave it out.", "The hull is built from a list of measured and predicted phases of these elements, in the same method. Most of those were relaxed by a learned potential and then loosely by DFT, which in a few left the potential's cell as it was.", "In our tests the cohesive energies of 22 transition metals missed by 0.4 eV per atom on average, and a compound carries its elements' errors in proportion.", "The states at the Fermi level are averaged over about 0.1 eV.", "The formation energy is relative to hcp Hf, bcc Nb and antiferromagnetic δ-Mn (lower in r²SCAN than its usual form).", "Our list of phases has no other structure of this formula, so none was compared.", "A non-collinear magnetic order, of which none was calculated, may be lower.", "r²SCAN can give a metal moments that are too large, or that the real one lacks, and can choose the wrong order."], "values": {"formation_energy_eV_per_atom": 0.036, "energy_above_hull_meV_per_atom": 108, "cohesive_energy_eV_per_atom": 5.56, "band_gap_eV": 0.0, "states_at_fermi_level_per_eV_per_atom": 1.12, "unenhanced_sommerfeld_coefficient_mJ_per_K2_per_mol_of_atoms": 2.64, "density_g_per_cm3": 10.96, "volume_Å3_per_atom": 19.12, "magnetic_order": "antiferromagnetic", "kind_of_order_is_decided_in_this_method": true, "net_moment_μB_per_formula_unit": 0.0, "formation_energy_with_spin_orbit_eV_per_atom": 0.03, "band_gap_with_spin_orbit_eV": 0.0, "states_at_fermi_level_with_spin_orbit_per_eV_per_atom": 1.14, "dimensions_of_bonding": 3, "is_polar": false, "nearest_neighbours_Å": {"Hf–Mn": 2.91, "Hf–Nb": 2.93}, "neighbours": {"Hf": "4 Mn at 2.91 Å, 4 Nb at 2.93 Å and 6 Hf (1 at 3.23, 1 at 3.28 and 4 at 3.43 Å)", "Nb": "8 Hf at 2.93 Å, 2 Mn at 3.25 Å and 4 Nb at 3.43 Å", "Mn": "8 Hf at 2.91 Å, 2 Nb at 3.25 Å and 4 Mn at 3.43 Å"}, "lowest_mixture_of_other_formulas": [{"formula": "HfMn2", "space_group": "P6_3/mmc", "share_of_atoms": 0.375, "formation_energy_eV_per_atom": -0.192, "structure_is_from": "the Materials Project"}, {"formula": "Hf", "share_of_atoms": 0.375}, {"formula": "Nb", "share_of_atoms": 0.25}], "energy_above_that_mixture_meV_per_atom": 108}, "structure": {"cell": {"a": 3.429, "c": 6.504}, "sites": [["Hf", "2g", 0, 0, 0.252], ["Nb", "1c", 0.5, 0.5, 0], ["Mn", "1d", 0.5, 0.5, 0.5]], "relaxed_in": "r²SCAN", "before_relaxation": {"source": "a calculated one from the Alexandria database", "space_group": "P4/mmm", "cell": {"a": 3.171, "c": 7.17}, "sites": [["Hf", "2g", 0, 0, 0.2855], ["Nb", "1c", 0.5, 0.5, 0], ["Mn", "1d", 0.5, 0.5, 0.5]]}}, "run_times": {"relaxation_and_ground_state": ["The learned potential PET-OMat, first guess at the structure, which DFT may not use (4 atoms): 9 s on 4 vCPUs (AMD EPYC).", "r²SCAN single point, 24 runs: from 5 s (4 atoms, 600 k-points, light settings) to 32 s (8 atoms, 300 k-points, spin-polarised, light settings) on 4 vCPUs (AMD EPYC), summing to 6.9 min.", "r²SCAN single point, 3 runs (spin-polarised): from 30 s (16 atoms, 192 k-points, light settings) to 46 s (8 atoms, 1,728 k-points) on 16 vCPUs (AMD EPYC), summing to 1.9 min.", "r²SCAN relaxation, 3 runs (4 atoms): from 11 s (576 k-points, 5 steps) to 37 s (486 k-points, spin-polarised, 10 steps) on 4 vCPUs (AMD EPYC), summing to 60 s.", "r²SCAN relaxation, 4 runs (5 steps): from 12 s (4 atoms, 2,904 k-points) to 27 s (8 atoms, 256 k-points, spin-polarised) on 16 vCPUs (AMD EPYC), summing to 78 s.", "r²SCAN single point with band energies (8 atoms, 1,728 k-points, bands at 162 k-points, spin-polarised): 39 s on 16 vCPUs (AMD EPYC).", "r²SCAN single point with density of states (8 atoms, 144 k-points, 1,152-point k-mesh for the density of states, spin-polarised): 15 s on 16 vCPUs (AMD EPYC).", "r²SCAN+SOC single point with density of states (8 atoms, 144 k-points, 1,152-point k-mesh for the density of states): 36 s on 16 vCPUs (Intel Xeon).", "Together these used 1.8 vCPU-hours."]}}